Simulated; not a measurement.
{"formula": "Ca3Hg", "space_group": "Pnma", "property": "core-level shift in X-ray photoemission", "of": {"line": "Ca 2p", "reference": "calcium, in space group 225"}, "method": {"name": "r²SCAN without spin–orbit coupling, with a core electron lifted to the Fermi level on one atom in a supercell of 32 atoms, and the valence electrons relaxed (ΔSCF). Our own script subtracts the reference crystal's result", "program": "VASP 6.6.1", "known_error": "Our only tests on magnets were ten lines of Fe, Co, Ni, NiO, Co₃Sn₂S₂, CuBi₂O₄ and VN (to which r²SCAN gives moments), of which divalent Cu's lay 1.5 eV below the measured one, and the others from 0.7 below to 0.4 above, while in ionic oxides without moments most lines were about 1 eV too high."}, "notes": ["The sites of Ca are numbered as the structure lists them, and a value without a site is the mean over its atoms.", "A positive shift is a higher binding energy than the reference's. The initial-state part is from the level's depth in the ground state, and the screening part is positive where the hole is screened less well than in the reference. Satellites, vibrations and surfaces are left out.", "The level's depth is from the crystal's own cell, and the screening part from two runs of the supercell with the same settings, with the hole and without. There the hole's atom is a species of its own, and the others may have softer PAW files.", "The reference was calculated at its measured structure.", "The remaining notes are on the crystal's structure and ground state.", "r²SCAN can give a metal moments that are too large, or that the real one lacks, and can choose the wrong order."], "caution": "The crystal's structure or ground state is in some doubt; see the notes after the results.", "values": {"binding_energy_from_the_fermi_level_eV": 346.01, "binding_energy_shift_eV": -0.19, "initial_state_part_eV": -0.2, "screening_part_eV": 0.02, "binding_energy_from_the_fermi_level_by_site_eV": {"Ca1": 346.06, "Ca2": 345.99}, "binding_energy_shift_by_site_eV": {"Ca1": -0.14, "Ca2": -0.21}, "initial_state_part_by_site_eV": {"Ca1": -0.12, "Ca2": -0.24}, "screening_part_by_site_eV": {"Ca1": -0.01, "Ca2": 0.03}, "counted_from": "the Fermi level", "reference_counted_from": "the Fermi level"}, "structure": {"cell": {"a": 8.362, "b": 9.875, "c": 6.802}, "sites": [["Ca", "4c", 0.0328, 0.25, 0.1274], ["Ca", "8d", 0.1729, 0.0616, 0.6514], ["Hg", "4c", 0.3764, 0.25, 0.9473]], "relaxed_in": "r²SCAN", "starting_structure": "a calculated one from the Materials Project"}, "ground_state": {"method": "r²SCAN", "program": "our DFT code", "energy_above_hull_meV_per_atom": 0, "magnetic_order": "ferromagnetic", "kind_of_order_is_decided_in_this_method": false}, "notes_on_the_results": {"notes": ["The spins were started in the crystal's ferromagnetic order. The reference, calcium, is calculated with no moments allowed, so any shift includes what the moments themselves do. The hole changes its atom's valence moment from 0.0 to 0.8 μB at Ca1 and from 0.0 to 0.6 μB at Ca2. A real line then has satellites, and this is the energy of its best screened part.", "The remaining notes are on the crystal's structure and ground state.", "The magnetic order is undecided, since no order with opposed spins was tried."]}, "run_times": {"this_property": ["VASP, r²SCAN ground state with its core levels, 2 runs: 11 s (1 atom, 17×17×17 k-mesh) and 47 min (16 atoms, 180 k-points, spin-polarised) on 16 vCPUs.", "VASP, r²SCAN ΔSCF core-level binding energy from a ground state and a core-hole run, 3 runs (3×3×3 k-mesh): from 15 min (27 atoms) to 3.9 h (32 atoms, spin-polarised) on 16 vCPUs (AMD EPYC), summing to 6.3 h.", "Together these used 113 vCPU-hours.", "Its runs, timed or not, include those on its reference."]}}